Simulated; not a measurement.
{"formula": "CaSc2TiO6", "space_group": "R3", "property": "point defect", "of": {"defect": "interstitial H"}, "method": {"name": "r²SCAN supercell at one k-point, searched from several starting structures in PBEsol, corrected for its size, and set against HSE06's band edges", "program": "VASP 6.6.1, with our DFT code for the band edges and the permittivity, and pydefect 0.10.1 for the correction"}, "notes": ["Charges from +1 to −1 were calculated, in a supercell of 60 atoms whose images lie 9.5 Å apart. There, at one mean-value k-point, away from Γ, VASP relaxed twelve defect structures with PBEsol, and then, with r²SCAN, the best at each charge that the defect held. A relaxation stops, often at its first step in the second functional, once it is predicted to gain under 4 meV more in the first or 8 meV in the second, and that gain is counted. One that runs out of steps may have up to 50 meV left. The size correction (after Kumagai and Oba) uses a static permittivity of 21 to 22 by axis.", "The remaining notes are on the crystal's structure and ground state.", "In a wide-gap oxide of Ti, V, Nb, Ta, Mo or W, the gap in r²SCAN is typically 0 to 15% below the measured edge of absorption, by our tests."], "structure": {"cell": {"a": 5.356, "c": 14.302}, "sites": [["Ca", "3a", 0, 0, 0], ["Sc", "3a", 0, 0, 0.2195], ["Sc", "3a", 0, 0, 0.7236], ["Ti", "3a", 0, 0, 0.5177], ["O", "9b", 0.0182, 0.3345, 0.1246], ["O", "9b", 0.0786, 0.7088, 0.2828]], "relaxed_in": "r²SCAN", "starting_structure": "a calculated one from the Alexandria database"}, "values": {"host_band_gap_eV": 5.21, "stable_charges": [1, 0, -1], "transition_levels": [{"charges": "+1/0", "above_valence_band_eV": 4.1, "below_conduction_band_eV": 1.11, "kind": "electron localised at the defect"}, {"charges": "0/-1", "above_valence_band_eV": 4.24, "below_conduction_band_eV": 0.97}], "formation_energy_with_fermi_level_at_valence_band_top_eV": {"+1": -2.15, "0": 1.95, "-1": 6.18}, "formation_energy_with_fermi_level_in_mid_gap_eV": 0.45, "growth_for_these_energies": {"favours_the_defect": "most", "chemical_potentials_from_elements_at_0_K_eV": {"H": -0.71}, "in_equilibrium_with": ["H₂ gas at 1000 K and 1 bar"]}, "unpaired_electrons": {"+1": 0, "0": 1, "-1": 0}, "capture_of_a_carrier": {"charge_before": 0, "captures": "hole", "zero_phonon_line_eV": 4.1, "relaxation_energy_eV": 1.04, "mean_phonon_energy_meV": 72, "huang_rhys_factor": 14.6, "classical_barrier_to_nonradiative_capture_eV": 2.24, "emission_peak_if_radiative_eV": 3.06, "emission_width_at_300_K_eV": 0.69}}, "ground_state": {"method": "r²SCAN", "program": "our DFT code", "energy_above_hull_meV_per_atom": 74, "magnetic_order": "none"}, "notes_on_the_results": {"notes": ["Aligned by the mean electrostatic potential, HSE06's valence-band top lies 0.70 eV below r²SCAN's, and its conduction-band bottom 0.61 eV above r²SCAN's, whose gap is 3.90 eV with the supercell's settings. Unless it is said below, a deep level stays put while those edges move, so its depth changes by that edge's shift.", "At the level (+1/0) the electron is localised on a single Ti (one with 6 O neighbours). Its energy is taken from the orbital that it fills, in the distorted cell with that orbital empty, since r²SCAN would spread it out, and moves with the conduction-band bottom from r²SCAN to HSE06.", "At a charge of +1, it has 1 O at 0.99 Å. At a charge of −1, it has 1 Ti at 1.71 Å. At a charge of 0 the defect has the localised electron. 85% of its orbital is on one Ti. The Ti's 6 bonds to O, of 1.84 to 2.44 Å, change by between −0.10 and +0.17 Å.", "At a charge of 0 the defect can capture a hole from the valence-band top, which frees 4.10 eV. The atoms then move, by 1.5 amu^½ Å in mass-weighted distance, and give 1.04 eV to phonons, so the emission peaks at 3.06 eV. Of that relaxation, 0.37 eV is the correction for the cell's size, mostly for the ions' polarisation beyond it. The motion and its forces are only those within the cell. By the forces that set off that motion, the phonons' mean energy is 72 meV, and so the Huang–Rhys factor is 15. That makes the band 0.64 eV wide at half its height in the cold, and 0.69 eV at 300 K. The two states' parabolas cross 2.2 eV up, which is the classical barrier to capture without light. Any error in HSE06's gap passes into these energies. Stiff modes rule the phonons' mean energy, so the Huang–Rhys factor is a lower bound. The hole is taken from its band's edge, though by this method it first traps itself in this crystal, by 0.67 eV, which would lower the zero-phonon line by as much. In our tests in GaN, this method's emission peaks were 0.15 to 0.9 eV too low.", "By this method an electron also traps itself in the perfect crystal, by 0.83 eV, so no more than the rest of its depth binds it to the defect.", "H₂ is taken as no richer than at 1000 K and 1 bar, and all else is at 0 K. Steam and hydrogen's other gaseous compounds are counted only as solids at 0 K, so in a crystal that hydrogen reduces easily the true formation energy is higher. With the Fermi level less than 2.15 eV above the valence-band top its energy is below zero, so it would form until it had pushed the Fermi level back.", "By this method, the last electron at a charge of −1 is bound hardly more deeply, if at all, than one that traps itself in the perfect crystal, which gains 0.83 eV with its self-interaction avoided. So it may belong or pass to the host, and that charge may not be stable. The charge 0 is stable by only 0.07 eV, which is within this method's error, so it may not be stable at all. Only its likeliest places were calculated, so a lower one may have been missed. Only the nearest neighbours are listed, so longer bonds may be left out. In such a compound of Ti, HSE06's gap may be too wide as well as too narrow, and the levels' depths err with it. The edges' error also passes into the formation energies of charged states, and of those with a shallow or localised carrier."], "on_the_method": {"known_error": "This sort of defect wasn't checked systematically, but donors' levels deeper than 0.1 eV were 0.4 eV from measured ones on average, and anion vacancies' 0.6 eV; formation energies were 0.5 eV off for Schottky and Frenkel pairs, nearly all in halides, and a like calculation of neutral oxygen vacancies was 0.8 eV off."}}, "run_times": {"this_property": ["Our DFT code, r²SCAN single point (10 atoms, 98 k-points): 8 s on 4 vCPUs (Intel Xeon).", "Our DFT code, HSE06 single point with band energies (10 atoms, 50 k-points, bands at 3 k-points): 33 s on 16 vCPUs (AMD EPYC).", "Our DFT code, r²SCAN single point with band energies (10 atoms, 196 k-points, bands at 4 k-points): 16 s on 4 vCPUs (AMD EPYC).", "Our DFT code, r²SCAN DFPT Γ-point phonons, permittivity and Born charges with their ground state (10 atoms, 98 k-points, further k-points of its own for the field's response): 20 s on 16 vCPUs (AMD EPYC).", "pydefect, finite-size charge corrections, 20 runs: 2 to 3 s each on 4 vCPUs (AMD EPYC), summing to 46 s.", "Its runs, timed or not, include those on the perfect crystal, and any on an element, but not those behind its hull of competing phases."]}}